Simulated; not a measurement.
{"subject": "Diffusion of one Au adatom on Pt(100)", "series": ["Adatoms on Pt(100), in which the adatom changes", "Au adatoms on metals' fcc (100) faces, in which the substrate's metal changes"], "substrate": "The cell has Pt₈₀ and one adatom, in 11.10 × 11.10 Å at 90°, and is 23.4 Å high. It was cut from the fcc crystal (a = 3.926 Å in r²SCAN+rVV10), with close-packed rows along x, and its lowest 32 atoms are held. The clean slab was relaxed in each semilocal method, also from one random shake, which found nothing lower by over 0.02 eV. No other reconstruction was tried, whatever the real face does.", "method": {"r²SCAN+rVV10": "Plane-wave PAW in the DFT code, with a cutoff of 570 eV (the middle of a smooth one), 3 × 3 k-points centred on Γ, Gaussian smearing of 0.15 eV extrapolated to zero, and a dipole correction. Sites and saddles were run without spin, unless a test of each found a lower magnetic state. Each site and saddle is converged to 0.03 eV/Å on DFT's own forces, and each saddle's DFT curvature along its path is negative or nearly zero, unless a doubt says otherwise. Forces had an SCF tolerance of 1e-6 eV an atom, which is looser than the default. Each energy had the default, and the program's search for lower electronic states.", "PBEsol": "Converged in the same way at its own lattice constant (-0.2%), with a cutoff of 420 eV. Its points began at r²SCAN+rVV10's, and it had no search of its own for other sites or paths.", "RPBE": "Converged in the same way at its own lattice constant (+1.7%), with a cutoff of 420 eV. Its points began at r²SCAN+rVV10's, and it had no search of its own for other sites or paths.", "search": "The learned potential PET-MAD-S v1.6.0, corrected to this case's 18 r²SCAN+rVV10 points, proposed the structures. From 5 unlike places it found 1 site and traced 1 path between sites, and 2 exchanges with one surface atom, of which DFT followed the lowest if it came within about 0.6 eV of the hops. Every energy here is DFT's, but which sites a saddle joins, and the stability of each point in other directions, rest on that corrected potential.", "left_out": "The energies have no zero-point or thermal part, and no spin–orbit coupling. The cell is neutral, and the surface has no defects but those named."}, "known_errors": ["Against 87 measured barriers on flat faces, mostly of metals, r²SCAN+rVV10's median error is 26% (0.08 eV), more often too high than too low, which misses our mark of 20%. Between cases that share an adatom or a substrate and differ by over 0.1 eV, it has the right order in 169 of 186 pairs, with a mean error of 47% of the mean difference. The measurements have errors too, and those of different laboratories sometimes differ severalfold. On the 67 that all three have, the median errors are 25% in r²SCAN+rVV10, 26% in PBEsol and 19% in RPBE.", "Against 26 measured adsorption energies of metal atoms, nearly all on metals, r²SCAN+rVV10's median error is 26% (0.53 eV; always guessing the measured median gives 15%), and it binds too strongly in 21. That misses our mark of 10%.", "A harder search from other starts, begun on another potential, was made for 24 random cases of this sort. It changed none of 31 barriers by over 0.03 eV, and 2 more had a value in only one of the searches. Rearranged structures are only met by chance, and it met one over 0.1 eV below the usual search's lowest in 1 of those cases. In one its lowest site was 1.6 eV (20%) higher.", "In 15 random cases on flat metals, two more layers with a finer k-mesh and more vacuum changed barriers by a mean of 0.01 eV (2% of their mean size) and at most 0.03 eV, and adsorption energies by a mean of 0.04 eV (1% or less of their mean size) and at most 0.14 eV. In 1 case the larger cell gave no barrier. In one more the two cells' lowest sites were unlike structures, 2.8 eV apart.", "In 11 random cases on flat metals, a wider cell changed barriers by a mean of 0.01 eV (3% of their mean size) and at most 0.07 eV, and adsorption energies by a mean of 0.04 eV (1% of their mean size) and at most 0.11 eV. In one more the two cells' lowest sites were unlike structures, 1.1 eV apart."], "meanings": "An adsorption energy is from the clean slab and the free atom, and is negative where the atom binds. A barrier for hopping is the highest saddle on the lowest route that was found from the adatom's lowest site to a copy of it, less that site's energy. A structure counts as rearranged, and not as a site, if an atom of the slab has left its place, or if the adatom lies over 2 Å below where it would touch the slab from above (by covalent radii). In an exchange the adatom takes a surface atom's place, and that atom becomes the adatom. Its barrier also counts from the lowest site.", "energies_eV": {"barrier for hopping, in the easiest direction": {"r²SCAN+rVV10": 0.666, "PBEsol": 0.727, "RPBE": 0.508}, "barrier for exchange with a surface atom": {"r²SCAN+rVV10": 0.603, "PBEsol": 0.736, "RPBE": 0.558}, "adsorption energy": {"r²SCAN+rVV10": -4.002, "PBEsol": -3.905, "RPBE": -2.805}}, "agreement_between_methods": ["The barrier for hopping spans 0.219 eV among these 3 methods, or 35% of their mean size.", "The adsorption energy spans 1.197 eV among these 3 methods, or 34% of their mean size.", "Of the easiest hop and exchange, the easiest hop is lower in RPBE, while exchange is lower in r²SCAN+rVV10, while the two lie within 0.02 eV in PBEsol.", "They agree on the sign of each energy that more than one of them gives."], "rates_per_second": {"about": "At 25, 100, 250 and 400 °C, for crossing one copy of that saddle from the site that its barrier counts from, by transition-state theory with no tunnelling or recrossing. Every method takes r²SCAN+rVV10's prefactors, which treat the adatom alone, on a held slab, as a quantum harmonic oscillator. The prefactors haven't been checked against measurements, and an error of 0.1 eV in a barrier changes a rate 49-fold at 25 °C and 5.6-fold at 400 °C.", "hopping, in the easiest direction": {"prefactor": "2.0e12, 2.0e12, 2.0e12, 2.0e12 (from vibrations of 2.4, 2.4 and 3.3 THz at the site, and 2.5 and 3.7 THz across the saddle)", "r²SCAN+rVV10": "1.1e1, 2.0e3, 7.6e5, 2.0e7", "PBEsol": "1.0e0, 3.0e2, 2.0e5, 7.1e6", "RPBE": "5.1e3, 2.7e5, 2.5e7, 3.1e8", "fastest_over_slowest": "5.0e3, 9.1e2, 1.3e2, 44"}, "exchange with a surface atom": {"prefactor": "2.0e12, 2.0e12, 2.0e12, 2.0e12 (assumed to be that for hopping in the easiest direction, so these rates may be tenfold off or more)", "r²SCAN+rVV10": "1.3e2, 1.4e4, 3.1e6, 6.0e7", "PBEsol": "7.2e-1, 2.3e2, 1.6e5, 6.1e6", "RPBE": "7.3e2, 5.7e4, 8.3e6, 1.3e8", "fastest_over_slowest": "1.0e3, 2.5e2, 52, 22"}}, "routes_in_r²SCAN+rVV10": {"barrier for hopping, in the easiest direction": "Routes of this height span the whole plane. On the corrected potential one of them has 1 move, of 2.8 Å, and advances by (0.0, 2.8) Å.", "barrier for exchange with a surface atom": "On the corrected potential the Pt atom that is pushed out ends 4.1 Å from where the adatom was."}, "sites_and_saddles_in_r²SCAN+rVV10": {"lowest site": {"place": "a fourfold hollow", "nearest_neighbours_A": "4 Pt at 2.68", "height_over_the_clean_slab's_outermost_atom_A": 1.74, "most_displaced_atom_of_the_slab": "Pt, by 0.12 Å", "adatom's_Bader_charge_e": -0.02, "adatom's_Hirshfeld_moment_muB": 0.0, "change_in_the_work_function_eV": -0.22, "atoms_around_the_adatom_A": "Au 0.00 0.00 0.00; Pt -1.47 1.47 -1.70; Pt -1.47 -1.47 -1.70; Pt 1.47 -1.47 -1.70; Pt 1.47 1.47 -1.70; Pt 0.00 0.00 -3.60"}, "saddle of the hop": {"energy_over_the_lowest_site_eV": 0.666, "place": "a bridge", "nearest_neighbours_A": "2 Pt at 2.57", "height_over_the_clean_slab's_outermost_atom_A": 2.09, "most_displaced_atom_of_the_slab": "Pt, by 0.15 Å", "adatom's_Bader_charge_e": -0.01, "adatom's_Hirshfeld_moment_muB": 0.0, "change_in_the_work_function_eV": -0.34, "adatom's_rough_share_of_the_motion_along_the_path": 0.95, "atoms_around_the_adatom_A": "Au 0.00 0.00 0.00; Pt 1.53 0.00 -2.06; Pt -1.53 0.00 -2.06; Pt -1.40 2.79 -2.07; Pt 1.40 2.79 -2.07; Pt -1.40 -2.79 -2.07; Pt 1.40 -2.79 -2.07; Pt 0.00 -1.37 -3.97; Pt 0.00 1.37 -3.97"}, "saddle of the exchange": {"energy_over_the_lowest_site_eV": 0.603, "nearest_neighbours_A": "1 Pt at 2.59, 2 Pt at 2.62, 1 Pt at 2.95", "height_over_the_clean_slab's_outermost_atom_A": 0.92, "most_displaced_atom_of_the_slab": "Pt, by 2.25 Å, with its neighbours 2 Pt at 2.53, 1 Au at 2.59, 1 Pt at 2.68 Å", "adatom's_Bader_charge_e": -0.01, "adatom's_Hirshfeld_moment_muB": 0.0, "change_in_the_work_function_eV": -0.1, "adatom's_rough_share_of_the_motion_along_the_path": 0.64, "atoms_around_the_adatom_A": "Au 0.00 0.00 0.00; Pt -1.79 -1.79 0.54; Pt 2.38 -0.64 -0.89; Pt -0.64 2.38 -0.89; Pt 0.77 0.77 -2.74; Pt 2.18 2.18 -0.89; Pt 0.78 -1.92 -2.73; Pt -1.92 0.78 -2.73; Pt -0.53 -3.44 -0.90; Pt -3.44 -0.53 -0.90; Pt -1.92 -1.92 -2.76; Pt -3.38 2.23 -0.91; Pt 2.23 -3.38 -0.91"}, "end of the exchange": {"nearest_neighbours_A": "1 Pt at 2.67, 2 Pt at 2.76, 1 Pt at 2.82, 2 Pt at 2.92, 2 Pt at 3.00, 1 Pt at 3.06", "height_over_the_clean_slab's_outermost_atom_A": 0.33, "most_displaced_atom_of_the_slab": "Pt, by 2.68 Å, with its neighbours 1 Pt at 2.55, 2 Pt at 2.59, 1 Au at 2.67 Å", "place": "in the place of the atom that it pushed out", "adatom's_Bader_charge_e": 0.01, "adatom's_Hirshfeld_moment_muB": 0.0, "change_in_the_work_function_eV": -0.22, "atoms_around_the_adatom_A": "Au 0.00 0.00 0.00; Pt -1.64 -1.64 1.32; Pt 2.74 -0.13 -0.31; Pt -0.13 2.74 -0.31; Pt 1.24 1.24 -2.21; Pt -1.50 1.22 -2.19; Pt 1.22 -1.50 -2.19; Pt -0.10 -2.98 -0.27; Pt -2.98 -0.10 -0.27; Pt -1.52 -1.52 -2.18; Pt 2.65 2.65 -0.34; Pt 2.65 -2.92 -0.32; Pt -2.92 2.65 -0.32; Pt -0.14 -0.14 -4.18"}}, "clean_surface": {"work_function_eV": {"r²SCAN+rVV10": 5.83, "PBEsol": 5.8, "RPBE": 5.51}, "top_layer's_d_band_centre_from_the_Fermi_level_eV": {"r²SCAN+rVV10": {"Pt": -2.22}}}, "free_atom": {"moment_muB": {"r²SCAN+rVV10": 1.0, "PBEsol": 1.0, "RPBE": 1.0}}, "run_times": ["r²SCAN+rVV10 relaxation of a bulk metal in the DFT code (1 atoms): 10 s on 8 vCPUs (AMD EPYC).", "r²SCAN+rVV10 relaxation of a clean slab (80 atoms): 942 s on 16 vCPUs (AMD EPYC).", "search for sites and paths on the learned potential PET-MAD-S v1.6.0 (81 atoms): 151 s on 8 vCPUs (AMD EPYC).", "r²SCAN+rVV10 single points that steer the search in the DFT code, 2 runs (81 atoms): 20 s each on one H100.", "search for sites and paths on the learned potential PET-MAD-S v1.6.0, corrected to the DFT points so far, 2 runs (81 atoms): 202 to 384 s each on 8 vCPUs (AMD EPYC, Intel Xeon).", "r²SCAN+rVV10 points that settle a minimum, and its search for lower states, in the DFT code, 2 runs (81 atoms): 54 to 59 s each on one H100.", "r²SCAN+rVV10 points that settle a saddle, and its search for lower states, in the DFT code, 3 runs (81 atoms): 62 to 71 s each on one H100.", "r²SCAN+rVV10 single point of a clean slab, with the search for lower states, in the DFT code (80 atoms): 872 s on 16 vCPUs (AMD EPYC).", "r²SCAN+rVV10 states of a free atom in the DFT code (1 atoms): 41 s on 8 vCPUs (AMD EPYC).", "r²SCAN+rVV10 single points for the adatom's vibrations in the DFT code, 2 runs (81 atoms): 27 to 35 s each on one H100.", "PBEsol relaxation of a bulk metal in the DFT code (1 atoms): 7 s on 8 vCPUs (AMD EPYC).", "PBEsol relaxation of a clean slab, 2 runs (80 atoms): 21 to 359 s each on 16 vCPUs (AMD EPYC).", "PBEsol single point of a clean slab, with the search for lower states, in the DFT code (80 atoms): 288 s on 16 vCPUs (AMD EPYC).", "PBEsol states of a free atom in the DFT code (1 atoms): 10 s on 8 vCPUs (AMD EPYC).", "PBEsol points that settle a minimum, and its search for lower states, in the DFT code (81 atoms): 30 s on one H100.", "PBEsol points that settle a saddle, and its search for lower states, in the DFT code, 3 runs (81 atoms): 32 to 43 s each on one H100.", "RPBE relaxation of a bulk metal in the DFT code (1 atoms): 8 s on 8 vCPUs (AMD EPYC).", "RPBE relaxation of a clean slab, 2 runs (80 atoms): 20 to 306 s each on 16 vCPUs (AMD EPYC).", "RPBE single point of a clean slab, with the search for lower states, in the DFT code (80 atoms): 298 s on 16 vCPUs (AMD EPYC).", "RPBE states of a free atom in the DFT code (1 atoms): 9 s on 8 vCPUs (AMD EPYC).", "RPBE points that settle a minimum, and its search for lower states, in the DFT code (81 atoms): 30 s on one H100.", "RPBE points that settle a saddle, and its search for lower states, in the DFT code, 3 runs (81 atoms): 33 to 75 s each on one H100."]}